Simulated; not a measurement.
{"formula": "Au8In2Si", "space_group": "Cm", "property": "relaxed structure and formation energy", "method": {"name": "r²SCAN", "program": "dft", "known_error": "On alloys and other crystals with few anions or none in our tests, it missed measured formation enthalpies by 0.05 eV per atom and volumes by 1.5% on average. Its competing phases and elements may have used any of our builds. Put on one zero, their energies agreed within 0.13 meV per atom in nine of ten, but about one magnetic run in fifty ended in another state."}, "notes": ["A learned potential took the relaxation's first steps, and DFT finished it. No distortion of lower symmetry was looked for, except any that an order of spins or orbitals brings, so the crystal may be unstable against one.", "The values with spin–orbit coupling rest on a further run, with no atom moved. All the others leave it out.", "The hull is built from a list of measured and predicted phases of these elements, in the same method. Most of those were relaxed by a learned potential and then loosely by DFT, which in a few left the potential's cell as it was.", "In our tests the cohesive energies of 22 transition metals missed by 0.4 eV per atom on average, and a compound carries its elements' errors in proportion.", "The states at the Fermi level are averaged over about 0.1 eV.", "A label such as Au1 counts that element's sites, in the structure's order.", "The formation energy is relative to fcc Au, tetragonal In and diamond Si.", "Our list of phases has no other structure of this formula, so none was compared."], "values": {"formation_energy_eV_per_atom": -0.067, "energy_above_hull_meV_per_atom": 44, "cohesive_energy_eV_per_atom": 3.42, "band_gap_eV": 0.0, "states_at_fermi_level_per_eV_per_atom": 0.27, "unenhanced_sommerfeld_coefficient_mJ_per_K2_per_mol_of_atoms": 0.64, "density_g_per_cm3": 14.54, "volume_Å3_per_atom": 19.04, "magnetic_order": "none", "formation_energy_with_spin_orbit_eV_per_atom": -0.072, "band_gap_with_spin_orbit_eV": 0.0, "states_at_fermi_level_with_spin_orbit_per_eV_per_atom": 0.28, "dimensions_of_bonding": 3, "is_polar": true, "nearest_neighbours_Å": {"Au–Si": 2.39, "Au–In": 2.8}, "neighbours": {"Au1": "1 Si at 2.39 Å, 4 Au (1 at 2.79 and 3 at 2.82 Å) and 2 In at 2.90 Å", "Au2": "2 Si at 2.54 and 2.98 Å, 6 Au (1 at 2.79, 3 at 2.82 and 2 at 2.84 Å) and 2 In at 3.28 Å", "Au3": "4 In at 2.80 to 3.35 Å and 7 Au (6 at 2.84 to 2.91 and 1 at 3.28 Å)", "Au4": "1 Si at 2.53 Å, 6 Au at 2.84 to 3.28 Å and 3 In (1 at 2.85, 1 at 3.03 and 1 at 3.08 Å)", "Au5": "1 Si at 2.51 Å, 7 Au at 2.82 to 3.05 Å and 2 In at 2.93 and 3.05 Å", "In": "11 Au at 2.80 to 3.35 Å", "Si": "7 Au (6 at 2.39 to 2.54 and 1 at 2.98 Å)"}, "shortest_distances_of_other_pairs_Å": {"In–Si": 3.72, "In–In": 3.8}, "lowest_mixture_of_other_formulas": [{"formula": "Au4Si", "space_group": "I-42m", "share_of_atoms": 0.455, "formation_energy_eV_per_atom": -0.019, "structure_is_from": "OQMD"}, {"formula": "Au10In3", "space_group": "P6_3/m", "share_of_atoms": 0.338, "formation_energy_eV_per_atom": -0.131, "structure_is_from": "the Materials Project"}, {"formula": "AuIn", "space_group": "Cmcm", "share_of_atoms": 0.208, "formation_energy_eV_per_atom": -0.28, "structure_is_from": "our own calculations"}], "energy_above_that_mixture_meV_per_atom": 44}, "structure": {"cell": {"a": 5.699, "b": 15.776, "c": 5.322, "beta": 118.91}, "sites": [["Au", "2a", 0, 0, 0], ["Au", "2a", 0.5011, 0, 0.5047], ["Au", "4b", 0.0979, 0.2667, 0.765], ["Au", "4b", 0.2267, 0.3578, 0.3721], ["Au", "4b", 0.2825, 0.0967, 0.7871], ["In", "4b", 0.1393, 0.1705, 0.226], ["Si", "2a", 0.6499, 0, 0.1244]], "relaxed_in": "r²SCAN", "before_relaxation": {"source": "a calculated one from the Alexandria database", "space_group": "Cm", "cell": {"a": 5.729, "b": 16.349, "c": 5.27, "beta": 118.94}, "sites": [["Au", "2a", 0, 0, 0], ["Au", "2a", 0.4989, 0, 0.5033], ["Au", "4b", 0.0814, 0.2676, 0.7369], ["Au", "4b", 0.2088, 0.3596, 0.3478], ["Au", "4b", 0.265, 0.0987, 0.7689], ["In", "4b", 0.1203, 0.1721, 0.2005], ["Si", "2a", 0.6293, 0, 0.099]]}}, "notes_on_the_results": {"notes": ["No lower state came from starting with parallel spins."]}, "run_times": {"relaxation_and_ground_state": ["The learned potential PET-MAD, first guess at the structure, which DFT may not use (11 atoms): 11 s on 4 vCPUs (Intel Xeon).", "r²SCAN single point, 2 runs (11 atoms): 32 s (168 k-points, light settings) and 33 s (48 k-points, spin-polarised) on 4 vCPUs (Intel Xeon).", "r²SCAN single point, 3 runs (11 atoms): from 22 s to 34 s (both of those: 168 k-points, spin-polarised, light settings) on 16 vCPUs (Intel Xeon), summing to 82 s.", "r²SCAN relaxation, 2 runs (11 atoms, 7 steps): 48 s (192 k-points) and 82 s (405 k-points) on 16 vCPUs (Intel Xeon).", "r²SCAN single point with band energies (11 atoms, 240 k-points, bands at 314 k-points): 74 s on 16 vCPUs (Intel Xeon).", "r²SCAN single point with density of states (11 atoms, 90 k-points, 720-point k-mesh for the density of states): 32 s on 16 vCPUs (Intel Xeon).", "r²SCAN+SOC single point with density of states (11 atoms, 90 k-points, 720-point k-mesh for the density of states): 2.3 min on 16 vCPUs (Intel Xeon).", "Together these used 2.1 vCPU-hours."]}}